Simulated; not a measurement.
{"formula": "Ni2VSn", "space_group": "I4/mmm", "property": "relaxed structure and ground state", "method": {"name": "OFR2", "program": "VASP 6.6.1", "in_general": "The crystal is relaxed with density functional theory in VASP, a plane-wave PAW code, using OFR2, a meta-GGA functional that takes the density's Laplacian in place of the orbitals' kinetic energy, with spin. DFT starts from a learned potential's guess (PET-MAD or PET-OMat) where that lies near the starting structure, and from the starting structure too where the guess goes far. A few collinear magnetic orders are tried wherever a moment survives, and the relaxation keeps the starting symmetry unless such an order lowers it. All this is at 0 K, for perfectly ordered crystals, without zero-point energy, spin–orbit coupling, a Hubbard U or long-range dispersion forces. VASP gives the energies, forces and stresses, and our own optimiser moves the atoms and the cell, with the stress corrected for the finite cutoff. In our tests 14 of 17 magnets with up to four atoms gave a result, for 4 to 38 core-hours each, and most larger ones hadn't after three hours on 16 CPUs. Its stress missed its energy's slope by enough to move the volumes of elemental H, Mn and Fe by 4 to 5%, and its forces on Zr were noisy by up to 0.08 eV/Å. Two elements that it doesn't take here converged in it to energies that seem too low by over 0.1 eV per atom, and a compound could do the same.", "caveats": ["In our tests this functional took one or more elements, which it isn't run on, to energies that seem too low by over 0.1 eV per atom. A compound could do the same."]}, "values": {"volume_Å3_per_atom": 13.45, "density_g_per_cm3": 8.86, "formation_energy_eV_per_atom": -0.123, "band_gap_eV": 0.0, "magnetic_order": "antiferromagnetic", "net_spin_moment_μB_per_formula_unit": 0.0, "largest_atomic_spin_moment_μB": 1.2}, "structure": {"cell": {"a": 4.124, "c": 6.328}, "sites": [["Ni", "4d", 0, 0.5, 0.25], ["V", "2a", 0, 0, 0], ["Sn", "2b", 0, 0, 0.5]], "relaxed_in": "OFR2", "starting_structure": "a measured one from the Crystallography Open Database", "before_relaxation": {"space_group": "Fm-3m", "cell": {"a": 6.035}, "sites": [["Ni", "8c", 0.25, 0.25, 0.25], ["V", "4a", 0, 0, 0], ["Sn", "4b", 0.5, 0.5, 0.5]]}}, "measured": ["Measured at an unlisted temperature, in space group Fm-3m: a = 6.035 Å (Dopovidi Akademii Nauk Ukrains'koi RSR, page 1606, 1963; COD 1522212). The relaxed volume is 2.1% smaller. The relaxed crystal is less symmetric than the measured one: its cell's shape differs by strains of up to 5.4%."], "notes_on_the_results": {"notes": ["Relaxed Ni₂VSn: space group I4/mmm, 4 atoms in the primitive cell, 13.45 Å³ per atom, 8.86 g/cm³", "The crystal began in space group Fm-3m with 4 atoms in the primitive cell, and lost some of that symmetry.", "Neighbours: Ni has 4 V at 2.60 Å, 4 Sn at 2.60 Å and 4 Ni at 2.92 Å. V has 8 Ni at 2.60 Å and 6 Sn (4 at 2.92 and 2 at 3.16 Å). Sn has 8 Ni at 2.60 Å and 6 V (4 at 2.92 and 2 at 3.16 Å).", "Formation energy: −0.123 eV per atom, from ferromagnetic fcc Ni (space group Fm-3m), bcc V (space group Im-3m) and grey Sn (space group Fd-3m).", "Magnetism: antiferromagnetic, with no net moment. Spins are parallel out to 4.12 Å, and opposed in all of the V–V pairs at 4.30 Å and in none at 5.83 Å. The spins form alternating (001) layers, 3.2 Å apart. In the usual cubic axes of the undistorted crystal, they are (100) layers. The moments within atomic spheres, whose radii are about 0.4 of each atom's shortest bond and so grow with it, are V ±1.20 μB. A first search missed these moments, which only some starts reach. DFT often gives such a metal moments that the real one lacks, so these may not be real.", "This is the lowest state found from seven collinear starts. On the structure relaxed from parallel spins, rougher runs with fewer k-points give the states these energies in meV per V, by the share of V–V pairs that are opposed: half at 4.22 Å and all at 5.97 Å, −19.1; 2/3 at 4.22 Å and 1/3 at 5.97 Å, −14.7; this order (2/3 at 4.22 Å and none at 5.97 Å), −13.7; no moments, 0. With each relaxed and with the full k-points, this state lies 52 meV per V below the state without moments. The order that is lowest in the list ends 25 meV per V above this one. The list leaves out further states, from +13.1 up.", "This order ends lower than in the list, after a relaxation that strains the crystal by up to 5.9%.", "Band gap (OFR2): none, so it is a metal. The density of states at the Fermi level, averaged over about 0.1 eV, is 0.87 per eV per atom."]}, "run_times": {"this_calculation": ["VASP, OFR2 single point, 10 runs (light settings): from 51 s (4 atoms, 5×5×5 k-mesh, spin-polarised) to 10 min (8 atoms, 256 k-points, spin-polarised) on 4 vCPUs, summing to 35 min.", "VASP, OFR2 single point, 4 runs (spin-polarised): from 10 min (16 atoms, 128 k-points, light settings) to 88 min (8 atoms, 1,372 k-points) on 16 vCPUs, summing to 3.3 h.", "The learned potential PET-OMat, finite-difference Hessian to precondition DFT's relaxation, 10 runs: from 6 s (8 atoms) to 12 s (4 atoms) on 4 vCPUs (AMD EPYC), summing to 96 s.", "VASP, OFR2 relaxation, 9 runs: from 4.4 min (4 atoms, 13×13×13 k-mesh, 3 steps) to 3.1 h (8 atoms, 196 k-points, spin-polarised, 7 steps) on 16 vCPUs, summing to 7.0 h.", "VASP, OFR2 relaxation (8 atoms, 1,372 k-points, spin-polarised, 8 steps): 1.8 h on 32 vCPUs (AMD EPYC).", "VASP, OFR2 relaxation, with its SCF unconverged, 3 runs (8 atoms, spin-polarised): from 56 min (196 k-points) to 78 min (500 k-points) on 16 vCPUs (AMD EPYC), summing to 3.5 h.", "VASP, check of an input that wasn't run, unfinished, 2 runs: 1 to 2 s each on 16 vCPUs (AMD EPYC).", "VASP, OFR2 single point with band energies (8 atoms, 1,372 k-points, bands at 123 k-points, spin-polarised): 23 min on 32 vCPUs (AMD EPYC).", "Together these used 292 vCPU-hours."]}}